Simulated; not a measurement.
{"formula": "Gd3Nb0.2Sb0.8O7", "space_group": "Cmcm", "property": "random alloy", "of": {"alloy": "Gd3Nb1-xSbxO7", "x": 0.8}, "method": {"name": "r²SCAN on a special quasirandom cell of 110 atoms, at 0 K and without the entropy of mixing; the gap is HSE06's without spin–orbit coupling, from that cell's highest filled level to its lowest empty one", "program": "The DFT code, and icet 4.0 for the arrangement", "known_error": "In our tests on 35 oxides of early transition metals to which it gave over 4 eV, HSE06's gap was always wider than the measured one, mostly an edge of absorption, by 1.0 eV on average."}, "notes": ["The gap is that of one small arrangement, whose outermost levels may lie on a few atoms, so it can differ in a larger cell.", "In our tests two codes' mixing energies differed by up to 1.3 meV per atom, which here would be 0.09 eV in the interaction parameter.", "r²SCAN can choose the wrong magnetic order for an end member, or give one to a crystal that really has none.", "Spin–orbit coupling is left out, which may narrow the gap.", "The cell holds only 2 Nb atoms, so it is a rough stand-in for a random alloy.", "The distances are means over each shared site's 6 nearest atoms."], "values": {"band_gap_eV": 4.61, "mixing_energy_meV_per_atom": -0.1, "interaction_parameter_eV_per_shared_site": -0.004, "formation_energy_eV_per_atom": -3.237, "net_spin_moment_μB_per_atom": 0.0, "mean_sizes_of_spin_moments_in_atomic_spheres_μB": {"Gd": 6.85}, "density_g_per_cm3": 7.71, "volume_Å3_per_atom": 13.7, "volume_above_vegards_law_percent": 0.0, "mean_nearest_neighbour_distances_Å": {"Nb–O": 1.99, "Sb–O": 1.99}}, "structure": {"cell": {"a": 7.502, "b": 10.634, "c": 7.556}, "sites": [["Gd", "4a", 0, 0, 0], ["Gd", "8g", 0.2341, 0.2662, 0.25], [{"Nb": 0.2, "Sb": 0.8}, "4b", 0, 0.5, 0], ["O", "4c", 0, 0.1365, 0.25], ["O", "4c", 0, 0.4355, 0.25], ["O", "4c", 0, 0.8707, 0.25], ["O", "16h", 0.194, 0.3765, 0.53]], "relaxed_in": "r²SCAN", "starting_structure": "one between the relaxed Gd3NbO7 and Gd3SbO7, both begun in the structure of Gd3NbO7, which is a calculated one from the Materials Project"}, "ground_state": {"method": "r²SCAN", "program": "dft", "energy_above_hull_meV_per_atom": 0}, "notes_on_the_results": {"notes": ["By a learned potential, Gd3NbO7 would distort in this structure and gain 6 meV per atom. Its energy and volume leave that out, while the alloy's cell was free to distort, so the mixing energy may be too low, and the departure from Vegard's law may be the distortion's.", "The cell's spins were started in the antiferromagnetic order that was found for Gd3SbO7. No other start was tried, so a lower state may exist, and a real alloy's spins may be disordered. The mixing energy is taken from each end member's own lowest state, which for Gd3NbO7 is antiferromagnetic.", "The structure is the supercell's average, in Gd3NbO7's symmetry, and the atoms lie up to 0.06 Å from its sites. A learned potential took the relaxation's first steps, and DFT finished it.", "The formation energy is relative to ferromagnetic hcp Gd, rhombohedral Sb, bcc Nb and O₂ molecules."]}, "run_times": {"this_property": ["r²SCAN single point, 15 runs (22 atoms, spin-polarised): from 20 s (36 k-points, light settings) to 2.7 min (128 k-points) on 4 vCPUs, summing to 10 min.", "r²SCAN single point, 7 runs (spin-polarised, light settings): from 9 s (22 atoms, 36 k-points) to 28 s (44 atoms, 24 k-points) on 16 vCPUs (AMD EPYC), summing to 2.3 min.", "r²SCAN relaxation (22 atoms, 36 k-points, spin-polarised, 5 steps): 29 s on 4 vCPUs (Intel Xeon 6975P-C).", "r²SCAN single point with band energies, 2 runs (22 atoms, 128 k-points, spin-polarised): 5.7 min (bands at 74 k-points) and 6.3 min (bands at 10 k-points) on 4 vCPUs.", "The learned potential PET-OMat, first guess at the structure, which DFT may not use (22 atoms): 9 s on 4 vCPUs (AMD EPYC).", "r²SCAN single point, 12 runs (22 atoms, spin-polarised): from 27 s to 67 s (both of those: 36 k-points, light settings) on 4 vCPUs (Intel Xeon), summing to 9.3 min.", "r²SCAN single point, 12 runs (spin-polarised): from 7 s (44 atoms, 24 k-points, light settings) to 15 min (110 atoms, 36 k-points) on 16 vCPUs, summing to 19 min.", "r²SCAN relaxation, 2 runs (spin-polarised): 8 s (22 atoms, 36 k-points, 5 steps) and 5.1 min (110 atoms, 12 k-points, 2 steps) on 16 vCPUs.", "r²SCAN single point with band energies, 5 runs (spin-polarised): from 19 s (22 atoms, 128 k-points, bands at 10 k-points) to 14 min (110 atoms, 36 k-points, bands at 24 k-points) on 16 vCPUs, summing to 27 min.", "The learned potential PET-OMat, relaxations of the shaken end members, with the choice of their supercell (110 atoms): 90 s on 4 vCPUs (AMD EPYC).", "icet and the learned potential PET-OMat, search for a special quasirandom structure, and its relaxation to start DFT from (110 atoms): 47 s on 4 vCPUs (Intel Xeon).", "r²SCAN relaxation, unconverged (110 atoms, 12 k-points, spin-polarised, 7 steps): 5.7 min on 16 vCPUs (AMD EPYC).", "HSE06 single point with band energies (110 atoms, 4 k-points, bands at 1 k-point, spin-polarised): 5.4 min on 32 vCPUs (Intel Xeon).", "Together these used 21 vCPU-hours.", "Its runs, timed or not, include those on its pure end members."]}}